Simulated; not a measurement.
{"subject": "Segregation of Ti in place of Si to the (113) twin boundary of TiSi2 (C54)", "series": ["Guests in place of Si at the (113) twin boundary of TiSi2 (C54), in which the guest changes", "Ti in place of Si at the grain boundaries of TiSi2 (C54), in which the boundary changes"], "method": "Plane-wave PAW r²SCAN, at a cutoff of 360 eV, with no spin–orbit coupling, zero-point energy or entropy. The periodic cell has 144 sites and one guest for every 0.72 nm² of the boundary, 8.3 Å from its images. Its size is fixed, and its second boundary, whose atoms are held, is 14.3 Å away. The learned potential PET-MAD proposed forms at the boundary from 69 starts. r²SCAN relaxed 7 of those forms, mostly the likeliest to be lowest. The perfect crystal, in a cell of 96 sites, was searched likewise. A guest beside a vacancy wasn't tried, and a large one may lie lower there. Relaxations ran to 0.015 eV/Å, looser than the program's default, on 5 k-points with a Gaussian smearing of 0.25 eV. Each energy is a single point on 28 k-points, at a smearing of 0.15 eV, with a search for lower electronic states, extrapolated to no smearing. In those the program solves a few k-points and interpolates to the rest, which isn't its default, and the search's trials take a coarser mesh. The other cells' meshes are about as dense. The other methods are such single points on r²SCAN's lowest structures, scaled to their own volume of TiSi2: PBEsol (330 eV, lengths × 0.996) and RPBE (330 eV, lengths × 1.0114). Neighbours are an element's atoms up to 1.25 times as far as its nearest. A segregation energy is a form's energy less that of the guest's lowest form in the perfect crystal, so a negative one means that the boundary binds it. Whether the guest would dissolve or precipitate isn't tested.", "known_errors": "In our tests on 6 cases in conducting compounds, twice the area moved the lowest segregation energy by 0.03 eV on average (3% of the mean size, and at most 0.05 eV), and the change in the work of separation by 0.02 eV on average (2% of the mean size, and at most 0.03 eV). Harder searches on other potentials found a form over 0.05 eV lower, in the bulk or at the boundary, in 1 of 20 random cases, and on the faces in 1 of 20. The wider cells were of NiAl, RuAl and TiN, the searches were in those, ZrN and TaN, and neither had a silicide or an antisite.", "lab_check": "Too few measurements could be compared to pass or fail our segregation energies in conducting compounds. Against the only one, a loosely measured free energy in NiAl, r²SCAN bound the guest too strongly, by 438% of the measured size.", "clean_boundary": {"method": "r²SCAN", "crystal": "C54", "disorientation_deg": 68.98, "energy_J_m2": 1.369, "excess_volume_A": 0.21, "work_of_separation_J_m2": 2.84, "roomiest_hole_radius_A": 2.13, "roomiest_hole_radius_in_the_bulk_A": 1.74, "repeat_in_coincidence_cells": 1, "found_by": "A search of 7,218 trials on interatomic potentials, ranked by the learned PET-MAD, varied the grains' slide, the boundary's number of atoms and its repeat, at the crystal's composition. r²SCAN relaxed the lowest candidates, and this is the lowest of those that ended soundly, or the simplest that ties with it. Another form lies within 3% of its energy."}, "in_the_perfect_crystal": [{"form": "in place of Si", "r²SCAN": {"site_without_the_guest": {"neighbours": "5 Si at a mean 2.66 Å and 5 Ti at a mean 2.67 Å", "Voronoi_volume_A3": 13.9}, "guest_to_neighbours_A": {"Si": [2.6, 2.61, 2.71, 2.71, 2.74, 3.05, 3.05, 3.19, 3.19], "Ti": [2.62, 2.62, 2.77, 2.82, 2.83]}, "guest_Voronoi_volume_A3": 14.4, "largest_move_of_the_host_A": 0.1, "guest_Bader_charge_e": 1.01, "guest_Hirshfeld_moment_muB": 0.0}, "PBEsol": {"guest_Hirshfeld_moment_muB": 0.0}, "RPBE": {"guest_Hirshfeld_moment_muB": 0.0}}], "at_the_boundary": [{"form": "in place of Si, 0.8 Å from the plane (the roomiest site)", "such_places_per_nm2": 2.79, "r²SCAN": {"site_without_the_guest": {"neighbours": "7 Si at a mean 2.86 Å and 5 Ti at a mean 2.83 Å", "Voronoi_volume_A3": 15.9}, "guest_off_that_site_A": 0.6, "guest_to_neighbours_A": {"Si": [2.62, 2.67, 2.73, 2.74, 2.74, 2.83, 2.86, 2.93], "Ti": [2.8, 2.84, 2.89, 3.04, 3.07]}, "guest_Voronoi_volume_A3": 15.6, "largest_move_of_the_host_A": 0.23, "guest_Bader_charge_e": 1.15, "guest_Hirshfeld_moment_muB": 0.0, "segregation_energy_eV": -1.84}, "PBEsol": {"guest_Hirshfeld_moment_muB": 0.0}, "RPBE": {"guest_Hirshfeld_moment_muB": 0.0}}, {"form": "in place of Si, 0.5 Å from the plane", "such_places_per_nm2": 2.79, "r²SCAN": {"site_without_the_guest": {"neighbours": "5 Si at a mean 2.52 Å and 4 Ti at a mean 2.71 Å", "Voronoi_volume_A3": 13.6}, "guest_off_that_site_A": 1.36, "guest_to_neighbours_A": {"Si": [2.46, 2.56, 2.65, 2.69, 2.76, 2.82], "Ti": [2.86, 2.87, 3.12, 3.28, 3.52]}, "guest_Voronoi_volume_A3": 16.4, "largest_move_of_the_host_A": 1.67, "guest_Bader_charge_e": 1.19, "guest_Hirshfeld_moment_muB": 0.0, "segregation_energy_eV": -1.69}}, {"form": "in place of Si, 0.5 Å from the plane", "such_places_per_nm2": 2.79, "r²SCAN": {"site_without_the_guest": {"neighbours": "4 Ti at a mean 2.56 Å and 6 Si at a mean 2.77 Å", "Voronoi_volume_A3": 14.4}, "guest_to_neighbours_A": {"Si": [2.5, 2.56, 2.59, 2.68, 2.76, 2.85, 3.02, 3.06], "Ti": [2.57, 2.58, 2.83, 2.86]}, "guest_Voronoi_volume_A3": 14.4, "largest_move_of_the_host_A": 0.24, "guest_Bader_charge_e": 0.96, "guest_Hirshfeld_moment_muB": 0.0, "segregation_energy_eV": -1.09}}, {"form": "in place of Si, 2.0 Å from the plane", "such_places_per_nm2": 2.79, "r²SCAN": {"site_without_the_guest": {"neighbours": "5 Si at a mean 2.54 Å and 4 Ti at a mean 2.68 Å", "Voronoi_volume_A3": 13.6}, "guest_off_that_site_A": 1.03, "guest_to_neighbours_A": {"Ti": [2.52, 2.57], "Si": [2.61, 2.61, 2.62, 2.62, 2.63, 2.67]}, "guest_Voronoi_volume_A3": 15.2, "largest_move_of_the_host_A": 1.6, "guest_Bader_charge_e": 1.0, "guest_Hirshfeld_moment_muB": 0.0, "segregation_energy_eV": -0.94}}, {"form": "in place of Si, 2.1 Å from the plane", "such_places_per_nm2": 2.79, "r²SCAN": {"site_without_the_guest": {"neighbours": "7 Si at a mean 2.74 Å and 5 Ti at a mean 2.70 Å", "Voronoi_volume_A3": 13.8}, "guest_off_that_site_A": 0.36, "guest_to_neighbours_A": {"Si": [2.62, 2.67, 2.68, 2.71, 2.77, 2.79, 2.82], "Ti": [2.65, 2.68, 2.82, 2.97, 2.98]}, "guest_Voronoi_volume_A3": 14.8, "largest_move_of_the_host_A": 0.53, "guest_Bader_charge_e": 1.05, "guest_Hirshfeld_moment_muB": 0.0, "segregation_energy_eV": -0.88}}, {"form": "in place of Si, 2.1 Å from the plane", "such_places_per_nm2": 2.79, "r²SCAN": {"site_without_the_guest": {"neighbours": "5 Ti at a mean 2.66 Å and 6 Si at a mean 2.82 Å", "Voronoi_volume_A3": 14.6}, "guest_to_neighbours_A": {"Ti": [2.6, 2.72, 2.76, 2.79, 2.89], "Si": [2.62, 2.67, 2.71, 2.73, 2.81, 2.84, 3.05, 3.2]}, "guest_Voronoi_volume_A3": 14.7, "largest_move_of_the_host_A": 0.29, "guest_Bader_charge_e": 1.03, "guest_Hirshfeld_moment_muB": 0.0, "segregation_energy_eV": -0.59}}, {"form": "in place of Si, 1.6 Å from the plane (the tightest site)", "such_places_per_nm2": 2.79, "r²SCAN": {"site_without_the_guest": {"neighbours": "5 Si at a mean 2.67 Å and 5 Ti at a mean 2.57 Å", "Voronoi_volume_A3": 13.5}, "guest_off_that_site_A": 1.02, "guest_to_neighbours_A": {"Si": [2.45, 2.46, 2.61, 2.62, 2.63], "Ti": [2.52, 2.57, 2.91, 3.08]}, "guest_Voronoi_volume_A3": 14.6, "largest_move_of_the_host_A": 1.08, "guest_Bader_charge_e": 0.76, "guest_Hirshfeld_moment_muB": 0.0, "segregation_energy_eV": 0.42}}], "lowest_form": {"segregation_energy_eV": {"r²SCAN": -1.84, "PBEsol": -1.79, "RPBE": -1.69}, "agreement": "The methods agree on the sign. In r²SCAN, PBEsol and RPBE the boundary binds the guest. They span 0.15 eV, or 8% of the largest."}, "cohesion": {"method": "The cell is parted at a weak cut, though not the weakest, by 13 Å of vacuum, with a dipole correction, and relaxed. The change in the work of separation is the guest's energy on the faces less that in its lowest form at the boundary (Rice and Wang's measure), so a positive one strengthens it and a negative one embrittles it. This is ideal brittle parting, with no plasticity, and it matters only as far as the guest gathers there. r²SCAN relaxed 2 of the potential's forms on the faces.", "lab_check": "Too few measurements could be compared to pass or fail our changes to cohesion in conducting compounds. r²SCAN had the right sign for 0 of 2 guests that mechanical tests find to strengthen NiAl's boundaries, or for 2 of 2 with the guest left where the cut finds it. No other compound was checked.", "doubts": ["Some of these results are doubtful; see the notes after them."], "with_the_guest_in_its_lowest_form_on_or_just_under_either_face": {"form": "in place of Si, 0.7 Å beneath the outermost plane of a face that ends in Si, though open to the vacuum", "r²SCAN": {"site_without_the_guest": {"neighbours": "6 Si at a mean 2.68 Å and 4 Ti at a mean 2.72 Å", "Voronoi_volume_A3": 15.5}, "guest_off_that_site_A": 1.25, "guest_to_neighbours_A": {"Si": [2.59, 2.65, 2.72, 2.75, 2.77, 2.81], "Ti": [2.74, 3.24, 3.37]}, "largest_move_of_the_host_A": 1.39, "guest_Bader_charge_e": 1.19, "guest_Hirshfeld_moment_muB": 0.41, "change_in_work_function_eV": -0.3, "segregation_energy_eV": -2.25}, "PBEsol": {"guest_Hirshfeld_moment_muB": 0.0}, "RPBE": {"guest_Hirshfeld_moment_muB": 0.0}, "at_this_coverage": {"r²SCAN": {"J_m2": -0.09, "percent_of_the_clean_work": -3.3}}}, "with_the_guest_left_where_that_cut_finds_it": {"form": "in place of Si, 0.4 Å beneath the outermost plane of a face that ends in Si, though open to the vacuum", "r²SCAN": {"site_without_the_guest": {"neighbours": "4 Si at a mean 2.61 Å and 3 Ti at a mean 2.69 Å"}, "guest_off_that_site_A": 0.42, "guest_to_neighbours_A": {"Si": [2.6, 2.64, 2.69, 2.8, 2.94, 3.08], "Ti": [2.67, 2.78, 3.16]}, "largest_move_of_the_host_A": 0.41, "guest_Bader_charge_e": 1.1, "guest_Hirshfeld_moment_muB": 0.6, "change_in_work_function_eV": -0.11, "segregation_energy_eV": -1.19}, "PBEsol": {"guest_Hirshfeld_moment_muB": 0.0}, "RPBE": {"guest_Hirshfeld_moment_muB": 0.0}, "change_in_work_of_separation_eV_per_guest": {"r²SCAN": 0.65, "PBEsol": 0.7, "RPBE": 0.64}, "at_this_coverage": {"r²SCAN": {"J_m2": 0.15, "percent_of_the_clean_work": 5.1}}, "agreement": "The methods agree on the sign. In r²SCAN, PBEsol and RPBE it raises the work of this parting, which isn't the easiest. They span 0.06 eV, or 9% of the largest."}, "notes_on_the_results": {"doubts": ["So its faces are metastable, and the value of a guest that disturbs them is unsure by up to about 0.5 eV."]}}, "structure": {"about": "The lowest form at the boundary, relaxed in r²SCAN, in Å, from the guest outwards. The boundary is normal to z.", "cell": [[9.515, 0.0, 0.0], [3.6, 7.522, 0.0], [0.0, 0.0, 28.52]], "atoms": "Ti 0.00 0.00 0.00; Si -0.03 -1.67 2.02; Si -2.20 -0.85 -1.25; Si 2.15 1.68 -0.13; Si 1.19 -2.46 0.00; Si 2.33 -0.70 -1.28; Ti 0.03 -1.82 -2.13; Si -2.31 1.63 -0.14; Ti -2.48 -0.59 1.25; Si 0.01 0.59 -2.80; Ti 2.54 -0.59 1.23; Si -0.06 2.64 1.27; Ti -0.01 0.65 2.97; Ti -0.01 2.77 -1.31; Ti -1.19 -3.35 0.47; Si 2.36 1.76 2.25; Si -2.26 1.67 -2.43; Si -2.43 1.77 2.25; Si 2.52 1.68 -2.41; Si -3.58 -2.60 0.08; Ti 2.38 -0.54 -3.74; Si -2.35 -0.57 3.76; Ti -2.42 -0.55 -3.73; Si 2.40 -0.55 3.76; Si -2.28 -2.97 -2.59; Si 2.35 -2.89 2.74; Si 2.49 -2.93 -2.61; Si -2.41 -2.92 2.71; Si 4.74 0.64 0.21; Si -0.05 -1.63 4.51; Si 0.00 -1.64 -4.59; Ti 1.16 2.39 -4.33; Ti -1.15 3.51 3.53; Si 1.21 2.38 4.36; Si -1.21 3.60 -3.47; Si -1.16 1.22 -5.08; Si -1.23 1.26 5.10; Ti -4.77 -1.67 -1.95; Si -4.75 -1.77 2.05; Ti 4.75 0.63 2.91; Si 4.77 0.64 -2.95; Ti 4.78 2.80 -1.29; Si 4.77 2.86 1.34; Si 1.13 0.16 -5.88; Ti 1.18 0.12 5.88; Si -3.56 2.37 4.36; Ti -3.59 2.42 -4.35; Si 3.54 3.57 -3.53; Ti 3.60 3.55 3.52; Si 3.54 1.26 5.08; Si 3.59 1.24 -5.11; Si 2.32 -2.76 -5.25; Si -2.44 -2.76 -5.24; Ti 2.35 -2.79 5.29; Ti -2.40 -2.79 5.28; Si -4.74 -1.66 -4.51; Si -4.80 -1.66 4.52; Si -1.18 -1.03 6.67; Ti -1.23 -1.00 -6.67; Ti -3.58 0.11 5.88; Si -3.63 0.14 -5.87; Ti -5.99 -3.43 0.55; Ti -1.20 3.60 -6.04; Si -1.16 3.57 6.08; Si 1.15 2.48 6.86; Si 1.20 2.47 -6.87; Ti 3.53 -1.01 -6.65; Si 3.58 -1.04 6.66; Si 1.13 -2.15 7.41; Si 1.18 -2.15 -7.43; Si -1.25 1.35 -7.61; Ti -1.20 1.32 7.63; Ti 3.56 3.59 -6.08; Si 3.59 3.57 6.08; Si -3.55 2.46 -6.87; Ti 1.15 0.21 -8.42; Si 3.50 1.35 -7.63; Si 1.21 0.16 8.41; Si -3.58 -2.16 -7.42; Ti 3.56 1.32 7.62; Si -3.62 -2.15 7.41; Si -1.27 -3.25 -8.20; Ti -1.22 -3.29 8.23; Si -3.55 0.16 8.42; Ti -3.61 0.20 -8.41; Si -1.25 -0.92 9.18; Si -1.21 -0.94 -9.21; Si 5.91 2.47 6.86; Ti -0.03 3.11 -8.99; Si 0.02 3.07 9.04; Si 3.51 -0.92 9.18; Si 3.55 -0.94 -9.20; Si 1.12 -2.05 -9.92; Si 2.33 1.97 9.75; Ti 1.18 -2.11 9.95; Si -2.43 1.97 9.75; Si -2.39 1.97 -9.77; Si 2.37 1.97 -9.77; Si -0.08 0.88 -10.55; Ti -0.02 0.86 10.55; Ti 4.73 3.11 -8.99; Si 4.78 3.07 9.04; Si -6.02 -3.26 -8.19; Ti -5.98 -3.29 8.23; Si -3.64 -2.05 -9.91; Ti -3.58 -2.11 9.95; Ti -1.28 -3.21 -10.74; Si -1.20 -3.30 10.80; Si 4.68 0.87 -10.54; Si 2.34 -0.30 11.34; Ti 4.74 0.86 10.55; Si -2.42 -0.30 11.34; Ti 2.33 -0.31 -11.37; Ti -2.43 -0.31 -11.37; Si -0.17 -1.37 11.84; Si -0.04 3.23 -11.53; Si -0.02 -1.44 -12.02; Si -0.12 3.27 11.70; Si 2.31 2.05 -12.28; Ti -2.38 2.03 12.28; Ti 2.38 2.03 12.28; Si -2.45 2.05 -12.27; Ti -6.03 -3.21 -10.73; Si -5.96 -3.30 10.80; Si 4.72 3.23 -11.53; Si -4.93 -1.37 11.84; Si 4.64 3.27 11.70; Si -4.78 -1.44 -12.02; Si -0.03 1.07 12.98; Ti -0.13 0.92 -13.08; Si 2.29 -2.49 -12.90; Si -2.47 -2.49 -12.90; Ti 2.34 -2.44 12.98; Ti -2.42 -2.44 12.98; Si 4.73 1.07 12.98; Ti 4.63 0.92 -13.08; Si 0.03 -1.33 14.11; Ti -0.08 -3.75 -13.71; Si 2.35 -0.24 -14.05; Si -2.40 -0.24 -14.05; Si 1.12 2.88 -14.24; Si -4.73 -1.33 14.11; Ti -4.84 -3.75 -13.71; Si 5.87 2.88 -14.24"}, "run_times": ["relaxations with the learned potential PET-MAD, which propose the guest's sites, 3 runs (96 to 144 atoms): 57 to 345 s each on 16 vCPUs (AMD EPYC, Intel Xeon).", "r²SCAN relaxation, 19 runs (96 to 144 atoms): 70 to 718 s each on 8 vCPUs (AMD EPYC, Intel Xeon).", "r²SCAN single point, with a search for lower electronic states, in the DFT code, 2 runs (96 atoms): 284 to 387 s each on 8 vCPUs (AMD EPYC).", "PBEsol stresses of the perfect crystal, for its lattice, in the DFT code (6 atoms): 76 s on 16 vCPUs (AMD EPYC).", "PBEsol single point, with a search for lower electronic states, in the DFT code, 2 runs (96 atoms): 183 to 220 s each on 8 vCPUs (AMD EPYC).", "RPBE stresses of the perfect crystal, for its lattice, in the DFT code (6 atoms): 59 s on 16 vCPUs (AMD EPYC).", "RPBE single point, with a search for lower electronic states, in the DFT code, 2 runs (96 atoms): 164 to 217 s each on 8 vCPUs (AMD EPYC, Intel Xeon).", "r²SCAN single point, with a search for lower electronic states, in the DFT code, 10 runs (144 atoms): 26 to 60 s each on one H200.", "PBEsol single point, with a search for lower electronic states, in the DFT code, 4 runs (144 atoms): 17 to 33 s each on one H200.", "RPBE single point, with a search for lower electronic states, in the DFT code, 5 runs (144 atoms): 18 to 31 s each on one H200.", "r²SCAN single point, with a search for lower electronic states, in the DFT code (144 atoms): 60 s on one H100.", "PBEsol single point, with a search for lower electronic states, in the DFT code (144 atoms): 24 s on one H100."]}